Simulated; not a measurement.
{"formula": "NaLaMgTeO6", "space_group": "P2_1/m", "property": "point defect", "of": {"defect": "O vacancy", "site": ["O", "2e", 0.8069, 0.25, 0.9931]}, "method": {"name": "r²SCAN supercell at one k-point, searched from several starting structures in PBEsol, corrected for its size, and set against HSE06's band edges", "program": "VASP 6.6.1, with our DFT code for the band edges and the permittivity, and pydefect 0.10.1 for the correction", "known_error": "Seven anion vacancies' levels were 0.6 eV from measured ones on average; formation energies were 0.5 eV off for Schottky and Frenkel pairs, nearly all in halides, and a like calculation of neutral oxygen vacancies was 0.8 eV off."}, "notes": ["The remaining notes are on the crystal's structure and ground state.", "The gap in r²SCAN is typically 20 to 30% too narrow, by our tests."], "caution": "Some of these results are doubtful; see the notes after them.", "structure": {"cell": {"a": 5.569, "b": 5.542, "c": 7.86, "beta": 90.29}, "sites": [["Na", "2e", 0.2364, 0.25, 0.4993], ["La", "2e", 0.2451, 0.25, 0.0012], ["Mg", "2e", 0.7484, 0.25, 0.2682], ["Te", "2e", 0.7445, 0.25, 0.7434], ["O", "2e", 0.6695, 0.25, 0.5132], ["O", "2e", 0.8069, 0.25, 0.9931], ["O", "4f", 0.0162, 0.5051, 0.2662], ["O", "4f", 0.4951, 0.509, 0.2008]], "relaxed_in": "r²SCAN", "starting_structure": "a calculated one from the Materials Project"}, "values": {"host_band_gap_eV": 4.72, "stable_charges": [2, 0], "further_charges_may_be_stable": true, "transition_levels": [{"charges": "+2/0", "above_valence_band_eV": 2.73, "below_conduction_band_eV": 1.99}], "formation_energy_with_fermi_level_at_valence_band_top_eV": {"+2": -3.32, "+1": -0.52, "0": 2.14}, "formation_energy_with_fermi_level_in_mid_gap_eV": 1.4, "growth_for_these_energies": {"favours_the_defect": "most", "chemical_potentials_from_elements_at_0_K_eV": {"O": -1.97}, "in_equilibrium_with": ["solid La₂TeO₆ from the Materials Project", "solid MgO from the Materials Project", "solid Na₂TeO₃ from the Materials Project"]}, "opposite_growth": {"chemical_potentials_from_elements_at_0_K_eV": {"O": -1.1}, "in_equilibrium_with": ["O₂ gas at 1000 K and 1 bar"], "adds_to_formation_energy_eV": 0.87}, "capture_of_a_carrier": {"charge_before": 0, "captures": "hole", "zero_phonon_line_eV": 2.65, "relaxation_energy_eV": 1.37, "mean_phonon_energy_meV": 53, "huang_rhys_factor": 25.6, "classical_barrier_to_nonradiative_capture_eV": 0.3, "emission_peak_if_radiative_eV": 1.29, "emission_width_at_300_K_eV": 0.72}}, "ground_state": {"method": "r²SCAN", "program": "our DFT code", "energy_above_hull_meV_per_atom": 0, "magnetic_order": "none"}, "notes_on_the_results": {"notes": ["By its imaginary polar vibration the perfect crystal would distort at 0 K, and these numbers are for the undistorted form.", "Charges from +2 to 0 were calculated, in a supercell of 80 atoms whose images lie 11.1 Å apart. There, at one mean-value k-point, away from Γ, VASP relaxed nine defect structures with PBEsol, and then, with r²SCAN, the best at each charge that the defect held. A relaxation stops, often at its first step in the second functional, once it is predicted to gain under 4 meV more in the first or 8 meV in the second, and that gain is counted. One that runs out of steps may have up to 50 meV left. The size correction (after Kumagai and Oba) uses a static permittivity taken as 14 to 69 by axis. In our DFT code's perturbation theory with r²SCAN a polar vibration is imaginary, at 55i cm⁻¹, so the crystal has no static permittivity of its own, and that vibration is taken as real and very soft. Of three sites it is on the one that is lowest at a charge of +2, by 0.29 and 0.54 eV in PBEsol. Its other charges were started only there, and on another site its levels may differ. Of the four sites that O has, only three were calculated.", "Aligned by the mean electrostatic potential, HSE06's valence-band top lies 0.81 eV below r²SCAN's, and its conduction-band bottom 0.31 eV above r²SCAN's, whose gap is 3.60 eV with the supercell's settings. These values leave out spin–orbit coupling, which hardly changes the ground state's gap. Unless it is said below, a deep level stays put while those edges move, so its depth changes by that edge's shift.", "The level (+2/0) takes more than one electron at once, but there the charge +1 lies 0.07 eV higher, so near that a negative U isn't shown.", "At a charge of +2, its nearest Te (at first 1.99 Å away) moves about 0.1 Å outwards, and its nearest Mg (at first 2.19 Å away) moves about 0.15 Å outwards. At a charge of 0, its nearest Te (at first 1.99 Å away) moves about 0.2 Å inwards, and its nearest Mg (at first 2.19 Å away) moves about 0.1 Å outwards.", "At a charge of 0 the defect can capture a hole from the valence-band top, which frees 2.65 eV. The atoms then move, by 3.6 amu^½ Å in mass-weighted distance, and give 1.37 eV to phonons, so the emission peaks at 1.29 eV. Of that relaxation, 0.44 eV is the correction for the cell's size, mostly for the ions' polarisation beyond it. The motion and its forces are only those within the cell. By the forces that set off that motion, the phonons' mean energy is 53 meV, and so the Huang–Rhys factor is 26. That makes the band 0.64 eV wide at half its height in the cold, and 0.72 eV at 300 K. The two states' parabolas cross 0.30 eV up, which is the classical barrier to capture without light. Any error in HSE06's gap passes into these energies. This capture is at the level (+1/0), 2.65 eV above the valence-band top and 2.06 eV below the conduction-band bottom. That isn't among the levels above, since the state at a charge of +1 misses being stable by 0.07 eV where it comes nearest. In that state, with one unpaired electron and 87% of the atoms' spin on one Te and four O, its nearest Te (at first 1.99 Å away) moves about 0.05 Å inwards, and its nearest Mg (at first 2.19 Å away) moves about 0.1 Å outwards. Stiff modes rule the phonons' mean energy, so the Huang–Rhys factor is a lower bound. In our tests in GaN, this method's emission peaks were 0.15 to 0.9 eV too low.", "No run was made at a negative charge, since the search stops where PBEsol shows no level of the defect's own for more electrons, so such a state isn't ruled out.", "O₂ is taken as no richer than at 1000 K and 1 bar, and all else is at 0 K. With the Fermi level less than 1.66 eV above the valence-band top its energy is below zero, so it would form until it had pushed the Fermi level back.", "HSE06 often makes so wide a gap too narrow, by a few tenths of an eV or, in the widest, by over 2 eV, so levels may lie further from one edge or both than is given, and one just inside the true gap may be missed. The edges' error also passes into the formation energies of charged states, and of those with a shallow or localised carrier."]}, "run_times": {"this_property": ["Our DFT code, r²SCAN single point (20 atoms, 36 k-points): 9 s on 4 vCPUs (AMD EPYC).", "Our DFT code, HSE06 single point with band energies (20 atoms, 24 k-points, bands at 2 k-points): 61 s on 16 vCPUs (AMD EPYC).", "Our DFT code, r²SCAN single point with band energies (20 atoms, 72 k-points, bands at 4 k-points): 19 s on 4 vCPUs (AMD EPYC).", "Our DFT code, r²SCAN DFPT Γ-point phonons, permittivity and Born charges with their ground state (20 atoms, 36 k-points, further k-points of its own for the field's response): 44 s on 16 vCPUs (AMD EPYC).", "pydefect, finite-size charge corrections, 10 runs: 2 s each on 4 vCPUs, summing to 20 s.", "Its runs, timed or not, include those on the perfect crystal, and any on an element, but not those behind its hull of competing phases."]}}